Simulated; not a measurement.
{"formula": "PdPtF6", "space_group": "P2_1/c", "property": "phonon spectrum", "method": {"name": "harmonic phonons by finite displacements in r²SCAN", "program": "The DFT code for the forces and phonopy 4.13 for the interpolation, with our own scripts for the force constants and sums", "known_error": "In our tests of r²SCAN on magnetic insulators, mostly with a U, the highest optical frequency at Γ, without any longitudinal shift, was typically 1% from the measured one and at worst 35% (17 crystals), and the entropy, which lacks the spins' part, up to 22% too low (4)."}, "notes": ["The force constants are from frozen waves at 8 distinct wavevectors, on a superlattice that is at least 10 Å across.", "The LO–TO splitting is from Born charges and ε∞ found by perturbation theory with PBEsol+U, on the crystal as relaxed in PBEsol+U, with a U of 3.5 eV on Pd, so the longitudinal modes and the highest frequency are less sure than the rest.", "The optical frequencies at Γ are without the shift of the longitudinal modes.", "The sums over the modes are given whether or not the crystal survives to each temperature, and leave out anharmonicity, thermal expansion and the spins' part.", "An instability between the calculated wavevectors could be missed, as could a weak one to a uniform strain.", "The Debye temperature is that of a Debye spectrum with the same mean frequency, and can lie far from the usual one, which rests on the sound waves.", "The dispersion's lines are in the reciprocal axes of the conventional cell, and run from Γ up to the wave that doubles the primitive cell. A point with * is interpolated, which is least sure for the lowest branches, and can make a real mode imaginary. At ζ = 0 the longitudinal modes have their shift for that direction.", "Wavevectors q are in the reciprocal axes of the conventional cell.", "The values leave out spin–orbit coupling.", "The remaining notes are on the crystal's structure and ground state.", "r²SCAN can choose the wrong magnetic order, or give one to a crystal that really has none."], "caution": "The crystal's structure or ground state is in some doubt; see the notes after the results.", "values": {"has_imaginary_modes": false, "highest_frequency_cm-1": 611, "optical_frequencies_at_gamma_cm-1": [51, 57, 85, 90, 118, 128, 140, 149, 156, 158, 168, 168, 171, 171, 204, 208, 218, 222, 228, 230, 236, 252, 254, 258, 264, 266, 280, 337, 339, 347, 350, 352, 362, 547, 554, 554, 556, 559, 561, 562, 564, 568, 568, 571, 575], "highest_longitudinal_frequency_at_gamma_cm-1": 611, "frequencies_at_zone_boundary_cm-1": {"q = (0, 0, 1/2)": [23, 23, 31, 31, 94, 94, 108, 108, 119, 119, 145, 145, 162, 162, 167, 167, 184, 184, 222, 222, 226, 226, 239, 239, 251, 251, 269, 269, 292, 292, 317, 317, 346, 346, 358, 358, 557, 557, 558, 558, 564, 564, 568, 568, 570, 570, 590, 590], "q = (0, 1/2, 0)": [37, 37, 84, 84, 95, 95, 103, 103, 109, 109, 131, 131, 137, 137, 158, 158, 188, 188, 219, 219, 229, 229, 239, 239, 258, 258, 290, 290, 308, 308, 319, 319, 331, 331, 343, 343, 550, 550, 556, 556, 561, 561, 574, 574, 575, 575, 601, 601], "q = (1/2, 0, 1/2)": [43, 43, 87, 87, 91, 91, 101, 101, 101, 101, 116, 116, 154, 154, 156, 156, 182, 182, 218, 218, 236, 236, 244, 244, 252, 252, 295, 295, 305, 305, 316, 316, 331, 331, 347, 347, 551, 551, 556, 556, 561, 561, 574, 574, 576, 576, 597, 597], "q = (1/2, 1/2, 1/2)": [57, 57, 62, 62, 80, 80, 80, 80, 106, 106, 151, 151, 158, 158, 162, 162, 164, 164, 218, 218, 230, 230, 240, 240, 261, 261, 263, 263, 274, 274, 337, 337, 351, 351, 363, 363, 550, 550, 559, 559, 561, 561, 566, 566, 568, 568, 577, 577], "q = (1/2, 1/2, 0)": [62, 62, 65, 65, 82, 82, 96, 96, 111, 111, 123, 123, 152, 152, 157, 157, 171, 171, 225, 225, 229, 229, 251, 251, 255, 255, 270, 270, 290, 290, 313, 313, 354, 354, 359, 359, 557, 557, 562, 562, 563, 563, 567, 567, 569, 569, 582, 582], "q = (1/2, 0, 0)": [79, 85, 87, 89, 90, 90, 91, 95, 103, 103, 106, 113, 124, 132, 138, 175, 194, 196, 207, 210, 232, 240, 248, 259, 268, 278, 293, 298, 304, 308, 313, 316, 320, 321, 334, 339, 549, 552, 553, 558, 566, 567, 574, 574, 576, 577, 602, 603], "q = (0, 1/2, 1/2)": [85, 85, 88, 88, 89, 89, 95, 95, 108, 108, 109, 109, 134, 134, 153, 153, 197, 197, 214, 214, 226, 226, 252, 252, 278, 278, 293, 293, 308, 308, 315, 315, 323, 323, 332, 332, 549, 549, 555, 555, 566, 566, 574, 574, 576, 576, 608, 608]}, "dispersion_cm-1": {"(ζ, 0, 0)": {"ζ = 0": [0, 0, 0, 51, 57, 85, 90, 118, 128, 140, 149, 156, 159, 167, 169, 171, 180, 204, 208, 218, 221, 228, 230, 236, 252, 254, 258, 264, 266, 280, 337, 341, 347, 351, 353, 362, 548, 554, 556, 559, 561, 562, 564, 567, 568, 571, 575, 606], "ζ = 1/4*": [45, 48, 59, 65, 66, 81, 97, 110, 123, 124, 131, 140, 146, 148, 160, 168, 178, 193, 213, 221, 232, 235, 237, 248, 254, 258, 277, 281, 283, 288, 327, 329, 340, 342, 347, 351, 546, 554, 556, 557, 563, 565, 568, 572, 572, 576, 588, 605], "ζ = 1/2": [79, 85, 87, 89, 90, 90, 91, 95, 103, 103, 106, 113, 124, 132, 138, 175, 194, 196, 207, 210, 232, 240, 248, 259, 268, 278, 293, 298, 304, 308, 313, 316, 320, 321, 334, 339, 549, 552, 553, 558, 566, 567, 574, 574, 576, 577, 602, 603]}, "(0, ζ, 0)": {"ζ = 0": [0, 0, 0, 51, 57, 85, 90, 118, 128, 140, 149, 156, 158, 167, 168, 171, 183, 204, 208, 218, 221, 228, 230, 236, 252, 254, 258, 264, 266, 280, 338, 339, 348, 350, 352, 362, 547, 554, 554, 559, 561, 562, 564, 567, 568, 571, 575, 611], "ζ = 1/4*": [15, 45, 52, 63, 75, 75, 98, 116, 120, 127, 141, 145, 153, 156, 163, 163, 176, 199, 213, 221, 226, 231, 235, 239, 252, 256, 268, 276, 282, 294, 330, 337, 342, 344, 345, 352, 548, 552, 555, 558, 560, 561, 566, 571, 571, 576, 586, 609], "ζ = 1/2": [37, 37, 84, 84, 95, 95, 103, 103, 109, 109, 131, 131, 137, 137, 158, 158, 188, 188, 219, 219, 229, 229, 239, 239, 258, 258, 290, 290, 308, 308, 319, 319, 331, 331, 343, 343, 550, 550, 556, 556, 561, 561, 574, 574, 575, 575, 601, 601]}, "(0, 0, ζ)": {"ζ = 0": [0, 0, 0, 51, 57, 85, 90, 118, 128, 140, 149, 156, 162, 167, 169, 171, 178, 204, 208, 218, 221, 228, 230, 236, 252, 254, 258, 264, 266, 280, 337, 341, 347, 350, 353, 362, 554, 554, 556, 559, 561, 562, 564, 567, 568, 571, 575, 602], "ζ = 1/4*": [10, 13, 40, 49, 50, 91, 101, 120, 128, 131, 137, 157, 159, 165, 167, 169, 177, 196, 215, 222, 227, 227, 229, 245, 250, 252, 265, 267, 272, 282, 332, 333, 344, 349, 355, 361, 555, 555, 557, 559, 561, 563, 567, 568, 568, 571, 579, 599], "ζ = 1/2": [23, 23, 31, 31, 94, 94, 108, 108, 119, 119, 145, 145, 162, 162, 167, 167, 184, 184, 222, 222, 226, 226, 239, 239, 251, 251, 269, 269, 292, 292, 317, 317, 346, 346, 358, 358, 557, 557, 558, 558, 564, 564, 568, 568, 570, 570, 590, 590]}}, "density_of_states": {"bin_width_cm-1": 40, "percent_of_modes": [1, 7, 12, 11, 6, 9, 11, 7, 11, 0, 0, 0, 0, 8, 15, 1]}, "mean_frequency_cm-1": 291, "mean_frequency_by_element_cm-1": {"Pd": 161, "Pt": 195, "F": 328}, "debye_temperature_of_the_mean_frequency_K": 558, "widest_gap_cm-1": 183, "branch_groups": [{"branches": 36, "range_cm-1": [0, 363], "kinetic_energy_percent": {"F": 69, "Pd": 17, "Pt": 14}}, {"branches": 12, "range_cm-1": [546, 611], "kinetic_energy_percent": {"F": 92}}], "zero_point_energy_meV_per_atom": 54.1, "vibrational_free_energy_meV_per_atom": {"50 K": 54, "100 K": 51, "200 K": 38, "298 K": 17, "600 K": -87, "1000 K": -282}, "vibrational_entropy_J_per_K_mol_atoms": {"50 K": 2.5, "100 K": 7.5, "200 K": 17.2, "298 K": 24.7, "600 K": 40.4, "1000 K": 52.7}, "isochoric_heat_capacity_J_per_K_mol_atoms": {"50 K": 4.6, "100 K": 10.4, "200 K": 17.3, "298 K": 20.6, "600 K": 23.6, "1000 K": 24.5}, "isochoric_specific_heat_at_298_K_J_per_g_K": 0.396, "mean_on_site_force_constant_N_per_m": {"Pd": 213, "Pt": 807, "F": 155}, "rms_displacement_along_one_axis_at_298_K_Å": {"Pd": 0.095, "Pt": 0.088, "F": 0.126}, "rms_displacement_along_one_axis_at_0_K_Å": {"Pd": 0.037, "Pt": 0.03, "F": 0.064}, "rms_displacement_by_axis_at_298_K_Å": {"Pd": {"a": 0.094, "b": 0.092, "c": 0.098}, "Pt": {"a": 0.088, "b": 0.086, "c": 0.09}, "F": {"a": 0.122, "b": 0.129, "c": 0.126}}}, "structure": {"cell": {"a": 5.101, "b": 5.581, "c": 9.1, "beta": 123.21}, "sites": [["Pd", "2a", 0, 0, 0], ["Pt", "2d", 0.5, 0, 0.5], ["F", "4e", 0.1112, 0.165, 0.4284], ["F", "4e", 0.2836, 0.6931, 0.4306], ["F", "4e", 0.4106, 0.0458, 0.2642]], "relaxed_in": "r²SCAN", "starting_structure": "a calculated one from the Alexandria database"}, "ground_state": {"method": "r²SCAN", "program": "dft", "energy_above_hull_meV_per_atom": 11, "magnetic_order": "ferromagnetic"}, "notes_on_the_results": {"notes": ["The zone's boundary is listed only where a wave doubles the cell. The softest mode there has 46% of its kinetic energy on Pt, 29% on F and 24% on Pd, and moves the atoms mostly along b.", "The forces are those of its calculated ferromagnetic order at 0 K.", "The remaining notes are on the crystal's structure and ground state.", "The crystal lies 11 meV per atom above another structure of this formula, a measured one (COD 1538920) in space group R-3.", "Without a U, the gap in r²SCAN of a compound with moments on an open d shell can be several times too narrow."]}, "run_times": {"this_property": ["r²SCAN single point, 118 runs (spin-polarised): from 11 s (16 atoms, 128 k-points) to 88 s (32 atoms, 64 k-points) on 16 vCPUs (AMD EPYC), summing to 84 min.", "PBEsol+U single point (16 atoms, 54 k-points, spin-polarised): 13 s on 4 vCPUs (AMD EPYC).", "PBEsol+U single point (16 atoms, 200 k-points, spin-polarised): 15 s on 16 vCPUs (AMD EPYC).", "PBEsol+U relaxation (16 atoms, 54 k-points, spin-polarised, 5 steps): 10 s on 16 vCPUs (AMD EPYC).", "PBEsol+U single point with band energies, 2 runs (16 atoms, 200 k-points, spin-polarised): 14 s (bands at 21 k-points) and 22 s (bands at 115 k-points) on 16 vCPUs (AMD EPYC).", "PBEsol+U DFPT permittivity and Born charges with their ground state (16 atoms, 96 k-points, further k-points of its own for the field's response, spin-polarised): 70 s on 16 vCPUs (AMD EPYC).", "phonopy, phonon spectrum and thermal properties from given force constants (16 atoms): 5 s on 4 vCPUs (AMD EPYC).", "phonopy, phonon density of states from given force constants (16 atoms): 3 s on 4 vCPUs (AMD EPYC).", "phonopy, phonon dispersion from given force constants (16 atoms): 2 s on 4 vCPUs (AMD EPYC).", "Together these used 23 vCPU-hours."]}}